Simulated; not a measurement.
{"formula": "HfZrRuIr", "space_group": "F-43m", "property": "magnetic ground state among collinear orders", "method": {"name": "r²SCAN", "program": "dft", "known_error": "On metals with no moment on V to Ni or in an f shell in our tests, it told rightly whether a magnet has a net moment or is an antiferromagnet in 4 of 7, gave moments to 7 of 18 that have no magnetic order, and made weak magnets' moments several times too large. Its competing phases and elements may have used any of our builds. Put on one zero, their energies agreed within 0.13 meV per atom in nine of ten, but about one magnetic run in fifty ended in another state."}, "notes": ["The moments are spins alone, and a site's is that within a sphere whose radius is about 0.4 of its atom's shortest bond.", "The values with spin–orbit coupling rest on a further run, with no atom moved and the spins started along c. All the others leave it out.", "The polarisation is averaged over about 0.1 eV.", "The magnetic orders were compared without spin–orbit coupling, which is strong on Ru, and can change which is lowest.", "r²SCAN can give a metal moments that are too large, or that the real one lacks, and can choose the wrong order."], "caution": "Some of these results are doubtful; see the notes after them.", "values": {"magnetic_order": "ferromagnetic", "kind_of_order_is_decided_in_this_method": true, "net_moment_μB_per_formula_unit": 0.66, "magnetisation_T": 0.11, "site_moments_μB": {"Hf": -0.05, "Zr": -0.04, "Ru": 0.56, "Ir": 0.31}, "spin_polarisation_at_fermi_level_percent": 51, "with_spin_orbit": {"sizes_of_spin_moments_μB": {"Ru": 0.57, "Ir": 0.29}, "net_spin_moment_μB_per_formula_unit": 0.67}, "without_it_on_the_same_k_points": {"sizes_of_spin_moments_μB": {"Ru": 0.56, "Ir": 0.31}, "net_spin_moment_μB_per_formula_unit": 0.68}, "list_of_orders": [{"order": "parallel spins", "energy_meV_per_magnetic_atom": 0}, {"order": "spins opposed in 2/3 of the Ru–Ru pairs at 4.62 Å (0.4 μB on Ru and 0.1 μB on Ir)", "energy_meV_per_magnetic_atom": 6.4}, {"order": "no moments", "energy_meV_per_magnetic_atom": 10.3}]}, "structure": {"cell": {"a": 6.528}, "sites": [["Hf", "4a", 0, 0, 0], ["Zr", "4b", 0.5, 0.5, 0.5], ["Ru", "4c", 0.25, 0.25, 0.25], ["Ir", "4d", 0.75, 0.75, 0.75]], "relaxed_in": "r²SCAN", "starting_structure": "a calculated one from the Alexandria database"}, "ground_state": {"method": "r²SCAN", "program": "dft", "energy_above_hull_meV_per_atom": 80}, "notes_on_the_results": {"notes": ["By their coarse meshes of k-points, the list's energies can be several meV off.", "This is the lowest state found from nine collinear starts. The list's distances and energies, per Ru or Ir atom, are from rougher runs with fewer k-points, on the structure relaxed from parallel spins. With the full k-points, and relaxed only where that promised a gain, the best other state lies 7.8 meV per Ru or Ir atom higher."]}}